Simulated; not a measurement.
{"material": "amorphous Si₀.₉Y₀.₁O₁.₉₅ on monolayer WS₂", "family": "amorphous insulators on monolayer channels", "design": {"channel": "WS2", "host": "Si", "guest": "Y", "share": 0.1, "nitrogen": 0}, "what": "one periodic stack of amorphous Si₀.₉Y₀.₁O₁.₉₅ and monolayer WS₂, with two interfaces", "formula": "W12Y4H8O86S24Si38", "method": "A stack is periodic, with one perfect trigonal prismatic sheet of 12 formula units between the two faces of a film of the insulator. The film was melted and quenched alone by the learned potential PET-MAD, with every mass set to 25 u, and four hydrogens on each face, which extra anions balance (two H₂O in an oxide). Restraints kept it within 21 Å, the anions apart, and each hydrogen on an anion near its face. That potential, with D3's dispersion, laid the sheet on the film and set the stack's height. Then r²SCAN+rVV10 relaxed its atoms for up to about eight steps at Γ, and r²SCAN at one other k-point lined up the sheet and the film's middle by the potentials at their atoms. The insulator's edges are medians over 6 cells of the glass alone, which PET-MAD quenched and r²SCAN relaxed. They are from PBE0 with 1/ε∞ of exact exchange, in one snapshot of PET-MAD's zero-point and 300 K vibrations. The sheet is cut from the 2H crystal, as r²SCAN+rVV10 relaxes that. Its edges are the free sheet's in HSE06, each moved as spin–orbit coupling moves r²SCAN's. The code is our DFT code, but for the crystal, the spin–orbit shifts and the glass's ε∞, which are VASP's.", "check_against_measurements": {"summary": "This method failed its check, against 20 barriers for holes by photoemission on MoS₂ and WS₂ of one or more layers. A change of insulator was 1.31 eV off (root mean square), where 0.5 was allowed and predicting no change gives 1.28. The values were 1.0 eV off, and the worst, one each of TiO₂ and ZnO, 2.5 eV. Three changes of channel on silica were 0.95 eV off, against 0.57. Six conduction edges by internal photoemission were from 0.4 eV too low to 1.4 eV too high. These figures are from before hydrogen was tethered to the anions in the melt. The channel's gap, which the barrier for electrons subtracts, is unchecked, as are the density, the permittivity and the bonds.", "properties": {}}, "caveats": ["The barriers rest on the dipoles of the film's faces, which the potential and the assumed amount of hydrogen set, and the standard errors leave that out. The potential feels no long-range field, and nothing keeps a film unpolarised. So a stack's barriers are for the film's middle, between faces whose own can differ by 2 eV. An insulator that is grown on a sheet may meet it quite differently, and its screening of the sheet's gap isn't included.", "A stack has a gap if r²SCAN gives it over 0.3 eV at its one k-point. The others are averaged in, and the mean is unsound if they are the majority.", "By our own rule, a cell is partly crystallised if its cations' strongest Bragg peak is over half a perfect crystal's. Glassy ones have 0.15 to 0.4 of it, and some lie between.", "The hybrid's gaps of these glasses can miss those of real films by about 2 eV either way. Silica's is 9.9 eV against a measured 8.9 (Afanas'ev and Stesmans, 2000).", "The quick quench leaves defects in some films, such as molecules of water, or silicon with under four anions."], "against_photoemission": "This very pair wasn't compared. In the check's SiO₂ on monolayer WS₂, the barrier for holes is 0.97 eV above one group's measured value. In the check's SiO₂ on multilayer WS₂, the insulator's conduction edge over the channel's valence edge is 0.59 eV above one group's measured value, and the barrier for holes is 0.85 eV above one group's measured value. This design may miss by another amount.", "this_stack": {"electron_barrier_ev": 2.907, "hole_barrier_ev": 3.858, "r2scan_gap_at_one_k_point_ev": 2.479}, "mean_of_all_stacks": {"electron_barrier_ev": 2.53, "hole_barrier_ev": 4.235, "percent_with_a_gap": 100.0}, "partly_crystallised": false, "strongest_bragg_peak_of_the_cations": 0.189, "closest_pair_across_without_hydrogen": {"atoms": "S–O", "angstrom": 3.11}, "hydrogens_on_no_anion": 0, "oxygens_with_two_or_more_hydrogens": 0, "silicons_with_under_four_anions": 0, "quench_ps": 13.8, "structure_from_learned_potential": {"lattice_angstrom": [[10.97, 0.0, 0.0], [-5.485, 9.5, 0.0], [0.0, 0.0, 26.759]], "sites_fractional": [["W", 0.1792, 0.6608, 0.0523], ["S", 0.8448, 0.3256, 0.994], ["S", 0.8447, 0.3264, 0.1105], ["W", 0.3459, 0.9931, 0.0521], ["S", 0.0122, 0.6601, 0.9941], ["S", 0.012, 0.6597, 0.1105], ["W", 0.179, 0.1599, 0.0524], ["S", 0.8452, 0.8265, 0.9944], ["S", 0.8466, 0.8268, 0.1111], ["W", 0.3465, 0.4931, 0.0526], ["S", 0.0115, 0.1594, 0.9942], ["S", 0.0128, 0.1607, 0.1108], ["W", 0.5116, 0.8261, 0.0533], ["S", 0.1776, 0.4925, 0.9946], ["S", 0.1799, 0.4937, 0.1097], ["W", 0.5123, 0.3267, 0.0524], ["S", 0.1788, 0.9934, 0.9938], ["S", 0.1796, 0.9934, 0.1103], ["W", 0.6793, 0.6595, 0.0529], ["S", 0.3455, 0.3268, 0.9941], ["S", 0.3454, 0.3264, 0.1108], ["W", 0.8456, 0.9928, 0.053], ["S", 0.5135, 0.6608, 0.9949], ["S", 0.512, 0.6591, 0.1113], ["W", 0.6786, 0.1595, 0.0525], ["S", 0.3464, 0.8261, 0.994], ["S", 0.3444, 0.8268, 0.111], ["W", 0.8453, 0.4925, 0.0522], ["S", 0.5131, 0.1605, 0.994], ["S", 0.5121, 0.1603, 0.1107], ["W", 0.0124, 0.8267, 0.0524], ["S", 0.6789, 0.4931, 0.9941], ["S", 0.6795, 0.4926, 0.1108], ["W", 0.0107, 0.3256, 0.0524], ["S", 0.6784, 0.9917, 0.9953], ["S", 0.6794, 0.9941, 0.1114], ["O", 0.3266, 0.0156, 0.4554], ["Si", 0.882, 0.0187, 0.6261], ["O", 0.2491, 0.1723, 0.6254], ["Y", 0.6172, 0.8895, 0.3639], ["O", 0.1337, 0.6048, 0.4966], ["O", 0.096, 0.0377, 0.2156], ["Si", 0.2219, 0.4324, 0.7767], ["O", 0.7669, 0.7031, 0.587], ["Si", 0.1706, 0.4785, 0.4989], ["Si", 0.0473, 0.457, 0.2664], ["O", 0.293, 0.5011, 0.3546], ["O", 0.3406, 0.9781, 0.7713], ["Si", 0.0469, 0.5589, 0.755], ["O", 0.4445, 0.8142, 0.7511], ["Si", 0.8281, 0.7471, 0.321], ["O", 0.6898, 0.598, 0.3053], ["Si", 0.611, 0.4915, 0.8255], ["Si", 0.9916, 0.9467, 0.7139], ["O", 0.8037, 0.2985, 0.828], ["Si", 0.7371, 0.4436, 0.426], ["O", 0.9041, 0.4458, 0.2894], ["O", 0.6504, 0.678, 0.679], ["O", 0.4334, 0.558, 0.271], ["Si", 0.0523, 0.1265, 0.8123], ["Si", 0.3686, 0.9912, 0.3988], ["O", 0.05, 0.321, 0.2895], ["Si", 0.3884, 0.2789, 0.6573], ["O", 0.9263, 0.5546, 0.79], ["O", 0.2271, 0.4123, 0.7181], ["O", 0.5154, 0.6407, 0.5904], ["O", 0.6561, 0.5682, 0.7701], ["O", 0.9384, 0.411, 0.605], ["O", 0.4023, 0.4325, 0.6519], ["O", 0.899, 0.0567, 0.2706], ["O", 0.8832, 0.7882, 0.7313], ["Si", 0.3455, 0.6097, 0.3062], ["O", 0.4498, 0.3562, 0.3143], ["O", 0.7067, 0.5752, 0.4199], ["Y", 0.3318, 0.1598, 0.7841], ["Si", 0.6606, 0.728, 0.6213], ["O", 0.3847, 0.2344, 0.7131], ["O", 0.3432, 0.6403, 0.6614], ["O", 0.4915, 0.332, 0.8215], ["Si", 0.5402, 0.3227, 0.5672], ["O", 0.9173, 0.0248, 0.686], ["O", 0.3413, 0.8776, 0.6769], ["Y", 0.3492, 0.945, 0.5346], ["O", 0.3326, 0.58, 0.8946], ["O", 0.1165, 0.065, 0.3144], ["O", 0.9416, 0.7281, 0.3564], ["O", 0.6575, 0.0377, 0.7937], ["Si", 0.2844, 0.474, 0.6629], ["O", 0.7895, 0.8544, 0.3453], ["O", 0.1584, 0.3892, 0.6234], ["O", 0.5276, 0.7985, 0.8423], ["O", 0.045, 0.755, 0.4499], ["O", 0.7179, 0.0877, 0.8904], ["Si", 0.9881, 0.54, 0.6442], ["Si", 0.7124, 0.7067, 0.7358], ["Si", 0.8626, 0.4631, 0.8406], ["O", 0.9741, 0.5011, 0.886], ["O", 0.6202, 0.2675, 0.2958], ["O", 0.9194, 0.8232, 0.2696], ["Y", 0.3962, 0.2381, 0.4646], ["Si", 0.4582, 0.2127, 0.3128], ["Si", 0.016, 0.3245, 0.5911], ["O", 0.4286, 0.4522, 0.4302], ["O", 0.6006, 0.3157, 0.449], ["O", 0.9123, 0.1281, 0.8232], ["O", 0.3669, 0.1022, 0.2692], ["Si", 0.821, 0.5939, 0.5793], ["Si", 0.5773, 0.8688, 0.7866], ["O", 0.4417, 0.3877, 0.5428], ["O", 0.106, 0.9434, 0.677], ["O", 0.5003, 0.9713, 0.401], ["O", 0.0607, 0.9727, 0.407], ["O", 0.5663, 0.5846, 0.8612], ["O", 0.5235, 0.2952, 0.6262], ["O", 0.7752, 0.3974, 0.3737], ["O", 0.1387, 0.6658, 0.6274], ["O", 0.7198, 0.8961, 0.6191], ["O", 0.0659, 0.041, 0.7645], ["O", 0.6814, 0.8197, 0.7636], ["O", 0.9858, 0.4888, 0.7009], ["Si", 0.0053, 0.9925, 0.2666], ["O", 0.1097, 0.0623, 0.8558], ["Si", 0.3086, 0.7557, 0.6356], ["O", 0.0202, 0.4504, 0.2069], ["O", 0.2008, 0.5869, 0.2797], ["O", 0.5939, 0.6248, 0.4987], ["O", 0.1864, 0.2837, 0.8035], ["Si", 0.583, 0.6052, 0.4386], ["Si", 0.0636, 0.8264, 0.3957], ["O", 0.3889, 0.8219, 0.5847], ["Si", 0.1398, 0.0057, 0.6191], ["Si", 0.2781, 0.4126, 0.403], ["O", 0.9484, 0.6558, 0.5394], ["O", 0.9037, 0.164, 0.6043], ["Si", 0.538, 0.4959, 0.2788], ["Si", 0.449, 0.6285, 0.8508], ["O", 0.3262, 0.5424, 0.5218], ["Si", 0.7718, 0.3278, 0.3214], ["O", 0.1733, 0.4234, 0.4428], ["O", 0.1967, 0.9376, 0.5802], ["O", 0.4099, 0.1405, 0.3681], ["O", 0.5646, 0.7229, 0.4134], ["Si", 0.0908, 0.1018, 0.3712], ["Si", 0.926, 0.1757, 0.3117], ["Si", 0.9964, 0.6227, 0.4869], ["O", 0.7856, 0.1838, 0.3246], ["O", 0.9918, 0.9857, 0.5976], ["O", 0.3681, 0.5521, 0.7994], ["Si", 0.3247, 0.8541, 0.7371], ["O", 0.8732, 0.4848, 0.4607], ["O", 0.1726, 0.7153, 0.7474], ["O", 0.0582, 0.3466, 0.532], ["O", 0.2232, 0.242, 0.397], ["O", 0.9691, 0.1437, 0.3664], ["O", 0.4445, 0.7699, 0.3183], ["O", 0.4741, 0.1778, 0.5361], ["O", 0.2191, 0.8692, 0.3741], ["O", 0.701, 0.4431, 0.557], ["Si", 0.7717, 0.1408, 0.8339], ["O", 0.0961, 0.4636, 0.7865], ["Si", 0.4703, 0.5518, 0.5398], ["O", 0.7428, 0.4993, 0.8562], ["O", 0.8704, 0.5842, 0.6354], ["O", 0.5625, 0.4537, 0.2229], ["H", 0.6358, 0.4306, 0.2194], ["H", 0.0999, 0.4762, 0.1853], ["H", 0.1886, 0.1196, 0.2166], ["H", 0.2764, 0.0264, 0.2793], ["H", 0.1202, 0.0991, 0.8893], ["H", 0.3658, 0.5779, 0.9277], ["H", 0.6519, 0.9881, 0.8933], ["H", 0.0062, 0.5894, 0.9028]]}, "structure_after_r2scan": {"lattice_angstrom": [[10.97, 0.0, 0.0], [-5.485, 9.5, 0.0], [0.0, 0.0, 26.759]], "sites_fractional": [["W", 0.1819, 0.6215, 0.0517], ["S", 0.8473, 0.2866, 0.9925], ["S", 0.8471, 0.2859, 0.1101], ["W", 0.3482, 0.9538, 0.052], ["S", 0.0152, 0.6217, 0.9935], ["S", 0.0146, 0.6206, 0.1102], ["W", 0.1815, 0.1205, 0.0517], ["S", 0.8478, 0.7864, 0.9931], ["S", 0.8482, 0.7872, 0.1107], ["W", 0.3495, 0.4534, 0.0517], ["S", 0.0144, 0.1195, 0.9927], ["S", 0.0141, 0.1204, 0.1101], ["W", 0.5141, 0.786, 0.052], ["S", 0.1811, 0.453, 0.9936], ["S", 0.1819, 0.453, 0.1093], ["W", 0.5148, 0.2866, 0.0517], ["S", 0.1816, 0.9538, 0.9932], ["S", 0.1817, 0.9543, 0.1105], ["W", 0.6817, 0.6202, 0.052], ["S", 0.3485, 0.2868, 0.9929], ["S", 0.3483, 0.2865, 0.1105], ["W", 0.8479, 0.953, 0.0517], ["S", 0.516, 0.6204, 0.9934], ["S", 0.5149, 0.6198, 0.1108], ["W", 0.6813, 0.1202, 0.0514], ["S", 0.3486, 0.7881, 0.9933], ["S", 0.3479, 0.7869, 0.1107], ["W", 0.8482, 0.453, 0.0515], ["S", 0.5144, 0.12, 0.9929], ["S", 0.5153, 0.1205, 0.1104], ["W", 0.0147, 0.7877, 0.052], ["S", 0.6815, 0.4536, 0.993], ["S", 0.6821, 0.453, 0.1102], ["W", 0.013, 0.2857, 0.0513], ["S", 0.6804, 0.9518, 0.9934], ["S", 0.6814, 0.9536, 0.1104], ["O", 0.327, 0.0295, 0.4559], ["Si", 0.8818, 0.03, 0.6263], ["O", 0.2462, 0.1841, 0.6255], ["Y", 0.6177, 0.9017, 0.3645], ["O", 0.1303, 0.6122, 0.4975], ["O", 0.1104, 0.0614, 0.2184], ["Si", 0.2203, 0.4447, 0.7774], ["O", 0.7668, 0.7151, 0.5876], ["Si", 0.1704, 0.4886, 0.4991], ["Si", 0.0508, 0.4639, 0.2668], ["O", 0.2968, 0.5149, 0.3552], ["O", 0.3376, 0.9894, 0.7712], ["Si", 0.0442, 0.5699, 0.7542], ["O", 0.4382, 0.8217, 0.7518], ["Si", 0.83, 0.7592, 0.3208], ["O", 0.6934, 0.6081, 0.305], ["Si", 0.608, 0.5049, 0.8265], ["Si", 0.9907, 0.9582, 0.7144], ["O", 0.7952, 0.3081, 0.8265], ["Si", 0.7365, 0.4537, 0.4251], ["O", 0.9058, 0.454, 0.2877], ["O", 0.6488, 0.6892, 0.6792], ["O", 0.4372, 0.5717, 0.2718], ["Si", 0.0476, 0.1379, 0.8125], ["Si", 0.3692, 0.0038, 0.3994], ["O", 0.0551, 0.3334, 0.2941], ["Si", 0.3848, 0.2895, 0.6582], ["O", 0.9199, 0.5628, 0.7878], ["O", 0.2287, 0.4263, 0.7188], ["O", 0.515, 0.6535, 0.5905], ["O", 0.6525, 0.5822, 0.7711], ["O", 0.9384, 0.4232, 0.6039], ["O", 0.4013, 0.4441, 0.652], ["O", 0.9057, 0.0706, 0.2709], ["O", 0.8813, 0.7998, 0.7317], ["Si", 0.3478, 0.6222, 0.3065], ["O", 0.4508, 0.366, 0.3124], ["O", 0.7063, 0.5859, 0.4197], ["Y", 0.3294, 0.1706, 0.7856], ["Si", 0.66, 0.74, 0.6216], ["O", 0.3773, 0.2442, 0.7141], ["O", 0.3432, 0.653, 0.6615], ["O", 0.4885, 0.3453, 0.822], ["Si", 0.5389, 0.3342, 0.5687], ["O", 0.9172, 0.0365, 0.686], ["O", 0.3407, 0.89, 0.6769], ["Y", 0.3519, 0.9587, 0.5351], ["O", 0.3408, 0.6184, 0.8979], ["O", 0.118, 0.0743, 0.3169], ["O", 0.9424, 0.7407, 0.357], ["O", 0.6526, 0.0489, 0.7924], ["Si", 0.2843, 0.4867, 0.6635], ["O", 0.7873, 0.8634, 0.3451], ["O", 0.1568, 0.4011, 0.6245], ["O", 0.5283, 0.8114, 0.842], ["O", 0.0466, 0.7654, 0.4503], ["O", 0.7137, 0.0993, 0.8897], ["Si", 0.989, 0.5516, 0.6435], ["Si", 0.7105, 0.7195, 0.7361], ["Si", 0.8581, 0.4734, 0.839], ["O", 0.9746, 0.5095, 0.8823], ["O", 0.6212, 0.2766, 0.2956], ["O", 0.9238, 0.8373, 0.2701], ["Y", 0.3962, 0.2509, 0.4655], ["Si", 0.4595, 0.2229, 0.3125], ["Si", 0.0163, 0.3362, 0.5913], ["O", 0.429, 0.4634, 0.4309], ["O", 0.5992, 0.3255, 0.4478], ["O", 0.9075, 0.1404, 0.822], ["O", 0.3637, 0.1076, 0.2701], ["Si", 0.8205, 0.6058, 0.5798], ["Si", 0.5738, 0.88, 0.7861], ["O", 0.4411, 0.3996, 0.5441], ["O", 0.1048, 0.9541, 0.6774], ["O", 0.4988, 0.9807, 0.4023], ["O", 0.0606, 0.9836, 0.4093], ["O", 0.5615, 0.5949, 0.8629], ["O", 0.5203, 0.3044, 0.6276], ["O", 0.7778, 0.4104, 0.3727], ["O", 0.1392, 0.6777, 0.6266], ["O", 0.7193, 0.9083, 0.619], ["O", 0.0638, 0.0533, 0.7649], ["O", 0.6798, 0.8343, 0.7624], ["O", 0.9873, 0.4986, 0.6999], ["Si", 0.0129, 0.0072, 0.2676], ["O", 0.1027, 0.073, 0.8563], ["Si", 0.3086, 0.7683, 0.6356], ["O", 0.0268, 0.446, 0.2073], ["O", 0.2024, 0.5973, 0.28], ["O", 0.5944, 0.6356, 0.4991], ["O", 0.1819, 0.2951, 0.804], ["Si", 0.5833, 0.6164, 0.4388], ["Si", 0.0641, 0.8384, 0.3964], ["O", 0.39, 0.8343, 0.5847], ["Si", 0.1391, 0.0166, 0.6197], ["Si", 0.2793, 0.4243, 0.4032], ["O", 0.946, 0.6667, 0.5391], ["O", 0.9038, 0.1756, 0.6044], ["Si", 0.5413, 0.5086, 0.2781], ["Si", 0.4473, 0.643, 0.8525], ["O", 0.3263, 0.5538, 0.5218], ["Si", 0.7739, 0.3385, 0.3206], ["O", 0.1739, 0.4346, 0.443], ["O", 0.1988, 0.9495, 0.5813], ["O", 0.4119, 0.1518, 0.3679], ["O", 0.5647, 0.7345, 0.414], ["Si", 0.0903, 0.1116, 0.3729], ["Si", 0.9282, 0.1855, 0.3131], ["Si", 0.9947, 0.6324, 0.487], ["O", 0.7875, 0.1946, 0.3246], ["O", 0.9912, 0.9962, 0.5977], ["O", 0.3653, 0.5613, 0.8017], ["Si", 0.3211, 0.8649, 0.737], ["O", 0.8712, 0.4951, 0.4607], ["O", 0.1674, 0.7275, 0.7465], ["O", 0.0601, 0.3556, 0.5324], ["O", 0.224, 0.2537, 0.3974], ["O", 0.9663, 0.1502, 0.3682], ["O", 0.4447, 0.7831, 0.3187], ["O", 0.4746, 0.1907, 0.5368], ["O", 0.2199, 0.8825, 0.3745], ["O", 0.6996, 0.4542, 0.5585], ["Si", 0.7659, 0.1513, 0.8331], ["O", 0.0949, 0.477, 0.7864], ["Si", 0.4705, 0.5638, 0.5401], ["O", 0.742, 0.5134, 0.8559], ["O", 0.8718, 0.5968, 0.6357], ["O", 0.5657, 0.4685, 0.2221], ["H", 0.6491, 0.4631, 0.2158], ["H", 0.1053, 0.4613, 0.1866], ["H", 0.21, 0.0985, 0.2243], ["H", 0.2983, 0.0155, 0.2831], ["H", 0.1014, 0.0967, 0.8909], ["H", 0.2743, 0.5265, 0.9102], ["H", 0.6534, 0.9991, 0.8939], ["H", 0.0057, 0.5934, 0.902]]}, "definitions": "The barrier for holes is the channel's valence edge less the insulator's, and that for electrons is the insulator's conduction edge less the channel's. By our own rule, the glass's valence edge passes over one filled level for every 20 anions, which in oxides usually puts it 0.2 to 0.7 eV under the highest, and with nitrogen can put it further. Its conduction edge passes over up to as many empty levels that are spread over fewer than ten atoms.", "run_times": ["r²SCAN and HSE06 on the channel in our DFT code, 2 runs (3 to 12 atoms): 22 to 28 s each on 16 vCPUs (AMD EPYC, Intel Xeon).", "melt, quench and vibrations of the glass with PET-MAD, 6 runs (115 atoms): 2,351 to 2,452 s each on 4 vCPUs (AMD EPYC).", "r²SCAN relaxation of the glass in our DFT code, 6 runs (115 atoms): 103 to 440 s each on 16 vCPUs (AMD EPYC).", "levels of the glass in our DFT code, once with HSE06 and twice with dielectric-dependent PBE0, 6 runs (115 atoms): 226 to 365 s each on 16 vCPUs (AMD EPYC).", "melt and quench of the film with PET-MAD, 16 runs (136 atoms): 874 to 1,687 s each on 4 vCPUs (AMD EPYC, Intel Xeon).", "relaxation of the sheet on the film with PET-MAD and D3, 16 runs (172 atoms): 528 to 1,140 s each on 4 vCPUs (AMD EPYC).", "r²SCAN+rVV10 relaxation of the stack in our DFT code, 16 runs (172 atoms): 67 to 149 s each on 16 vCPUs (AMD EPYC, Intel Xeon)."]}